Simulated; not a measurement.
{"step": "Al(C2H5)Cl2* → Al(C2H5)Cl* + Cl*", "face": "η₂-CuAl(001)", "about": "Part of a network of reactions for the thermal atomic layer deposition of CuAl on itself. The slab was cut from the crystal at rev-vdW-DF2's lattice (a = 12.064, b = 4.085, c = 6.914 Å), and is 11.3 Å thick, with its lowest 70% of atoms held and Al and Cu outermost. That cell is monoclinic, with β = 124.9°. In rev-vdW-DF2 it had the lowest surface energy of 43 endings of 6 low-index faces that aren't polar, each in its smallest cell, at chemical potentials midway between those of the film's equilibria with its two neighbouring solids. In rev-vdW-DF2's tests of this slab with Cl, CO and an adatom, a finer k-mesh than the energies' moved an energy of adsorption by up to 0.02 eV (1.6%), a wider cell (where the site was the same) by 0.01 eV (1.1%), and more held layers by 0.05 eV (3.6%), where the percentages are of those energies' mean size. The film is taken to be this form of the crystal, though it may grow in another, or be amorphous.", "method": "Plane-wave PAW DFT in our DFT code. rev-vdW-DF2 made the structures and vibrations, from starts that learned potentials proposed, and r²SCAN+rVV10, optB88-vdW and RPBE are single points on those structures. optB88-vdW is close kin to rev-vdW-DF2, so their agreement shows little, and RPBE has no dispersion, so it binds large fragments too weakly. A star marks what is adsorbed. Each fragment is alone in its cell on a clean face, where a film that grows is crowded and rough. Energies are electronic, with no zero-point energy unless they say so. The slab is Al60Cu55, with its lowest 80 atoms held, in a cell of 1.23 nm² by 30 Å, with a dipole correction. Its k-mesh is 2×2 shifted for structures and 3×3 shifted for energies, which are extrapolated from a Gaussian smearing of 0.2 eV. Each energy had a search for lower electronic states. rev-vdW-DF2's also tested for a magnet, and the other methods have spin only where it found one. Wavenumbers are with the slab held still, so by the reduced mass the stretch of a bond to one of its atoms is too low, by up to about half where that atom is much the lighter. Reactants and products are each at their lowest found, and apart, from runs that aren't among those timed here. Free molecules and solids were relaxed in rev-vdW-DF2 too, in cells and meshes of their own, and each method has one cutoff for them and the slab. Atoms count as bonded within 1.22 times the sum of their covalent radii plus 0.1 Å, and hollows of different stacking aren't told apart.", "search": "The learned potential PET-MAD began 18 scans and 40 guesses with the bonds half made, and refined the lowest, which it also tried at 24 other places. Another learned potential climbed from 32 copies of the lowest tops. DFT tried 5 of the lowest paths, and a lower one may exist. Moves between sites and conformers are taken to be faster than the step. One calculator jumped between all these structures, which is the likely cause of any warning on its trajectory's energy.", "known_errors": ["Against 15 barriers of small molecules on Ru, Rh, Ir and NiAl, derived from measurements (three are those of functionals that match molecular beams, one of them RPBE), the mean absolute error was 0.41 eV (46% of the mean size) in rev-vdW-DF2, 0.50 (55%) in r²SCAN+rVV10, 0.35 (39%) in optB88-vdW and 0.16 (18%) in RPBE. On average rev-vdW-DF2 put the 7 from the gas 0.56 eV (77%) too low, the 5 splittings on the surface 0.29 eV (31%) too low and the 3 recombinations 0.28 eV (22%) too high. In rev-vdW-DF2, 29 differences between them of over 0.2 eV (0.87 on average) were 58% off, and 86% had the right sign. So rev-vdW-DF2 missed our pass mark (0.2 eV and 25%, with differences under 50% off and 85% right in sign). RPBE met it. Trends between faces are barely tested. No measured case had a halogen, a precursor or a large ligand, or was on Mo or a silicide.", "In all 26 whole reactions that were checked against tabulated enthalpies (of metal halides, carbonyls and RuO₄), all four methods put the way from the gaseous precursor to the film too far uphill, by a mean 1.6 to 1.9 eV a molecule (47% to 57% of the mean size). Their spread doesn't show this error, and how it's shared among the steps is unknown.", "A random 162 steps were searched again on PET-MAD alone, about three times as hard and from another seed. In rev-vdW-DF2 its top was over 0.1 eV lower (about 14% of a typical barrier) in 24, and that much higher in 11. Only 10 of the lower ones were converged saddles that lead to the products, and those were at most 0.5 eV lower.", "As a test of the program alone, VASP made r²SCAN+rVV10 single points on the same structures for 1099 steps of smaller fragments without spin. Its barriers differed from our DFT code's by a mean 0.004 eV (0.6% of their mean size), and by at most 0.03."], "outcome": "The top is a saddle that was converged on DFT's forces, with a negative curvature along its mode. DFT relaxations from its two sides gave the structures before and after it. Those could stop at 0.05 eV/Å, so either may be a shelf and no true minimum.", "top_above_the_reactants_eV": {"rev-vdW-DF2": 0.52, "r²SCAN+rVV10": 0.74, "optB88-vdW": 0.45, "RPBE": 0.51, "range": "0.29 eV, 52% of their mean size (0.29 eV without RPBE)"}, "top_above_the_free_molecule_eV": {"rev-vdW-DF2": -1.62, "r²SCAN+rVV10": -1.58, "optB88-vdW": -1.78, "RPBE": -0.72, "range": "1.06 eV, 74% of their mean size (0.20 eV without RPBE)", "signs": "agree"}, "reaction_energy_eV": {"rev-vdW-DF2": 0.23, "r²SCAN+rVV10": 0.39, "optB88-vdW": 0.18, "RPBE": 0.18, "range": "0.21 eV, 86% of their mean size (0.21 eV without RPBE)", "signs": "agree"}, "rates": {"about": "By transition-state theory, at kT/h over the highest in free energy of the top and the two sides, with no tunnelling, diffusion or count of equivalent paths. Where two fragments meet, a constant is per site, and is to be multiplied by both coverages. The adsorbate's atoms vibrate harmonically on a rigid slab, with imaginary modes and those under 50 cm⁻¹ raised to that, which understates the entropy of what is loosely bound.", "°C": [200, 300, 400], "forward": {"rev-vdW-DF2_zero_point_change_to_the_top_eV": -0.02, "rev-vdW-DF2_prefactor_over_the_top_at_300_°C_per_s": "1.2e+13", "log10_rate_constant_per_s": {"rev-vdW-DF2": [7.7, 8.7, 9.3], "r²SCAN+rVV10": [5.3, 6.7, 7.7], "optB88-vdW": [8.5, 9.3, 9.9], "RPBE": [7.8, 8.8, 9.5], "range": [3.2, 2.6, 2.2], "range_without_RPBE": [3.2, 2.6, 2.2]}}, "backward": {"rev-vdW-DF2_zero_point_change_to_the_top_eV": 0.0, "rev-vdW-DF2_prefactor_over_the_top_at_300_°C_per_s": "2.5e+12", "log10_rate_constant_per_s": {"rev-vdW-DF2": [9.2, 9.8, 10.2], "r²SCAN+rVV10": [8.7, 9.3, 9.8], "optB88-vdW": [9.6, 10.1, 10.4], "RPBE": [8.9, 9.5, 9.9], "range": [0.9, 0.8, 0.6], "range_without_RPBE": [0.9, 0.8, 0.6]}}, "from_the_gas": {"about": "Of an ideal gas that is trapped at every collision, and then either leaves or takes this step, on 15 sites a nm².", "collisions_per_site_and_s_at_10_Pa": [7200.0, 6500.0, 6000.0], "log10_chance_per_collision": {"rev-vdW-DF2": [0.0, 0.0, 0.0], "r²SCAN+rVV10": [0.0, 0.0, 0.0], "optB88-vdW": [0.0, 0.0, 0.0], "RPBE": [0.0, 0.0, -0.1], "range": [0.0, 0.0, 0.1], "range_without_RPBE": [0.0, 0.0, 0.0]}}}, "in_rev-vdW-DF2": {"apart": {"Al(C2H5)Cl2*": "Al to 2 Al and 1 Cu; Cl to 1 Al (×2)", "Al(C2H5)Cl*": "Al to 2 Al and 1 Cu; Cl to 1 Al", "Cl*": "Cl to 1 Al"}, "along_the_path": {"before": {"eV_against_the_top_on_the_structures_mesh": -0.43, "parting_Al1–Cl9_Å": 2.35, "bonded": "Al to 1 Al; Cl to 1 Al (×2)"}, "top": {"eV_against_the_top_on_the_structures_mesh": 0.0, "parting_Al1–Cl9_Å": 3.43, "bonded": "Al to 1 Al; Cl to 1 Al (×2)"}, "after": {"eV_against_the_top_on_the_structures_mesh": -0.26, "parting_Al1–Cl9_Å": 4.64, "bonded": "Al to 2 Al and 1 Cu; Cl to 1 Al (×2)"}}, "at_the_top": {"bonds_to_the_slab_Å": {"Al1–Al(s)": [2.5], "Cl9–Al(s)": [2.21], "Cl10–Al(s)": [2.39]}, "own_bonds_Å": {"Al1–C2": 1.97, "C2–C5": 1.54, "Al1–Cl10": 2.29}, "bader_charge_e": -1.33, "bader_charges_e": {"Al1": 1.08, "C2": -0.67, "C5": 0.03, "Cl9": -0.84, "Cl10": -0.89}, "work_function_eV": {"clean": 4.09, "with_it": 4.39}, "largest_move_of_a_slab_atom_Å": 0.47, "wavenumbers_cm-1": "78i 46 55 60 71 75 84 85 174 204 213 241 266 358 572 601 893 929 982 1158 1208 1365 1390 1443 1453 2921 2923 2959 2981 2983", "structure_Å": "Al1 0.00 0.00 2.28; C2 -0.35 -0.81 4.04; H3 0.53 -1.39 4.36; H4 -0.45 0.02 4.76; C5 -1.62 -1.67 4.04; H6 -1.51 -2.55 3.38; H7 -2.50 -1.11 3.70; H8 -1.85 -2.06 5.05; Cl9 -1.49 3.09 2.34; Cl10 1.99 1.12 2.36; Al(s) -1.13 0.13 0.06; Al(s) -1.29 3.69 0.23; Al(s) 2.24 1.70 0.06"}}, "notes": ["No barrier was sought between the gas and its adsorbed state."], "run_times": ["a search for a fragment's poses with the learned potential PET-MAD (125 atoms): 1,154 s on 16 vCPUs (AMD EPYC).", "a search for a step's saddles with the learned potential PET-MAD (125 atoms): 1,300 s on 16 vCPUs (AMD EPYC).", "rev-vdW-DF2 search for a saddle and its ends in our DFT code, with the learned potential PET-MAD choosing the steps, 2 runs (125 atoms): 1,030 to 6,836 s each on 16 vCPUs (AMD EPYC, Intel Xeon).", "rev-vdW-DF2 relaxation of a slab in our DFT code (115 atoms): 109 s on 16 vCPUs (Intel Xeon).", "rev-vdW-DF2 single point on a slab in our DFT code, with a search for lower electronic states, 3 runs (115 to 125 atoms): 36 to 640 s each on 16 vCPUs (AMD EPYC, Intel Xeon).", "r²SCAN+rVV10 single point on a slab in our DFT code, with a search for lower electronic states, 2 runs (115 to 125 atoms): 228 to 268 s each on 16 vCPUs (AMD EPYC).", "optB88-vdW single point on a slab in our DFT code, with a search for lower electronic states, 2 runs (115 to 125 atoms): 96 to 135 s each on 16 vCPUs (AMD EPYC, Intel Xeon).", "RPBE single point on a slab in our DFT code, with a search for lower electronic states, 2 runs (115 to 125 atoms): 62 to 85 s each on 16 vCPUs (AMD EPYC).", "searches for saddles and their ends with a learned potential, and not DFT (125 atoms): 9 s on one shared H100.", "rev-vdW-DF2 force constants of an adsorbate by finite differences in our DFT code, 2 runs (125 atoms): 839 to 1,086 s each on 16 vCPUs (AMD EPYC, Intel Xeon)."]}